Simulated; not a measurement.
{"material": "amorphous W₅₇B₃₁Nb₁₂", "nominal_atomic_percent": {"B": 31.0, "Nb": 12.0, "W": 57.0}, "how_its_cells_were_made": "The learned potential PET-MAD-S 1.6 cooled 6 melts of about 100 atoms (starting temperature 4500 K) at 120 K/ps, with its pressure corrected to DFT's, to 45% of their starting temperature, and then to 300 K in a few ps. VASP, in r²SCAN at one k-point, without spin, then relaxed each glass's atoms and volume at 0 K. So fast a quench leaves more disorder than a real glass has, and the composition may really crystallise or unmix.", "cells": 6, "density": {"method": "The volume that VASP's r²SCAN gave after the learned potential's quench.", "known_error": "Against 31 measured amorphous metals it was 3% high on average, and its root-mean-square error in a change was 9%.", "g_per_cm3": 14.8}, "resistivity": {"method": "Calculated by the Kubo–Greenwood formula, in r²SCAN without spin, by our plane-wave PAW DFT code, at 500 eV on a shifted 3×3×3 mesh. The formula's delta function is broadened to a half-width of 0.1 eV at 1/e of its height. The cells' conductivities are averaged over the axes and then over the cells. The structure is VASP's relaxed one, with no thermal motion, so the temperature enters only by the Fermi function. Spin–orbit coupling, localisation beyond the cell, and a real sample's impurities, voids and surfaces are left out.", "known_error": "It narrowly missed our bar on 93 measured amorphous metals with under 40% of Mn, Fe and Co. It was about 10% low on average, and the root-mean-square error of the logarithm was 26% (32% among films), against 53% for one constant. By a split made afterwards, the 71 that are based on transition metals give 21% against 28%, with 83% of clearly different pairs in the right order, where our bar is 85%. All ten that measure over 300 µΩ cm came out at 0.4 to 0.7 of that. Only one of the 93 held nitrogen, and none was a boride or phosphide of an early transition metal.", "numerical_tests": "In tests on other cells, a 4×4×4 mesh moved seven resistivities by −2 to +7%. In PBEsol, 200 atoms moved three glasses' by about 1%, and raised a better conductor's by 19%. Our own sum on VASP's matrix elements agreed within 3% in three cells, in r²SCAN and PBEsol.", "cautions": ["Some of these results are doubtful; see the notes after them."], "at_300_k_microohm_cm": 171.0, "its_standard_error_over_the_cells": 2.0, "by_cell_microohm_cm": {"1": 174.0, "2": 165.0, "3": 180.0, "4": 175.0, "5": 167.0, "6": 166.0}, "at_other_broadenings_microohm_cm": {"0.05 eV": 183.0, "0.2 eV": 165.0, "0.4 eV": 157.0}, "notes_on_the_results": {"cautions": ["In cells 3, 4 and 5, the program found no broadening at which the conductivity is level at 300 K.", "Among the checked alloys that were calculated at 100 to 200 µΩ cm, one constant did as well as this method (22%), so a small difference from another such alloy may not be real."]}}, "thermal_conductivity": {"method": "The electrons' part is from the same Kubo–Greenwood sums, in r²SCAN without spin, by our plane-wave PAW DFT code. The vibrations' part is by the harmonic theory of Allen and Feldman, in r²SCAN without spin, by our plane-wave PAW DFT code. That relaxed the atoms of cells 1 and 2 again, and found the force constants by perturbation theory, at 500 eV and Γ with the levels smeared by 0.2 eV. They were interpolated to 4×4×4 wavevectors, and the theory's delta function was given a standard deviation of 0.59 to 0.6 meV. The structure is frozen at every temperature. Anharmonicity and the long free paths of sound waves are left out.", "known_error": "It failed our check on 17 totals from laboratories, with a root-mean-square error of the logarithm of 44%, against 42% for a guess from one resistivity for all. Without one paper's three Fe–Sn films, whose values are indirect, those are 27 and 39%. By a split made afterwards, the seven non-magnetic ones, all bulk glasses of Zr or Pd, give 9 and 15%, but are too few to judge by. The electrons' part has the resistivity's error. In five non-magnetic glasses the vibrations' part was 0.4 to 0.8 of what the measured total leaves after the Wiedemann–Franz law. Only room temperature was compared.", "cautions": ["Some of these results are doubtful; see the notes after them."], "total_at_300_k_w_per_m_k": 4.93, "electrons_part_at_300_k_w_per_m_k": 4.4, "their_lorenz_number_v2_per_k2": 2.51e-08, "vibrations_part_at_300_k_w_per_m_k": 0.53, "total_by_temperature_w_per_m_k": {"100 K": 1.85, "150 K": 2.64, "200 K": 3.41, "250 K": 4.17, "300 K": 4.93, "400 K": 6.44, "500 K": 7.96, "600 K": 9.49}, "notes_on_the_results": {"cautions": ["In cell 1, some interpolated modes away from Γ are imaginary, and are left out."]}}, "thermopower": {"method": "The same Kubo–Greenwood sums, in r²SCAN without spin, by our plane-wave PAW DFT code.", "known_error": "It isn't converged in the mesh or the broadening, and halving or doubling that flipped its sign in about a third of 270 alloys. In three papers' nine glasses, eight of them based on Ca or Ga, its sign was right, and its root-mean-square error was 4 µV/K, against 6 for guessing zero. It didn't follow their changes with composition.", "at_300_k_microvolt_per_k": -2.1, "its_standard_error_over_the_cells": 1.0, "at_other_broadenings_microvolt_per_k": {"0.05 eV": -5.3, "0.2 eV": -1.3}}, "density_of_states": {"method": "Our sums over the same levels, in r²SCAN without spin, by our plane-wave PAW DFT code, each broadened by exp(−x²/s²) with s = 0.15 eV, and counting both spins.", "known_error": "It wasn't checked against measurements. A measured Sommerfeld coefficient is larger than the bare one, by the electrons' coupling to vibrations and spins.", "at_the_fermi_level_per_ev_and_atom": 0.45, "bare_sommerfeld_coefficient_mj_per_k2_and_mole_of_atoms": 1.1, "by_depth_below_the_fermi_level_per_ev_and_atom": {"0.5 eV": 0.51, "1 eV": 0.6, "1.5 eV": 0.69, "2 eV": 0.78, "2.5 eV": 0.85, "3 eV": 0.88, "3.5 eV": 0.87, "4 eV": 0.79, "4.5 eV": 0.63, "5 eV": 0.5, "5.5 eV": 0.42, "6 eV": 0.39, "6.5 eV": 0.33, "7 eV": 0.21, "7.5 eV": 0.13, "8 eV": 0.15}}, "thermodynamics": {"method": "Our harmonic sums over the modes of cells 1 and 2, in r²SCAN without spin, by our plane-wave PAW DFT code, at constant volume and with no part for electrons or spins.", "known_error": "They weren't checked against measurements. They leave out anharmonicity, expansion, the glass transition and the configurational entropy.", "heat_capacity_j_per_g_k": {"100 K": 0.102, "150 K": 0.132, "200 K": 0.152, "250 K": 0.165, "300 K": 0.175, "400 K": 0.187, "500 K": 0.194, "600 K": 0.198}, "vibrational_entropy_at_300_k_j_per_k_and_mole_of_atoms": 27.2, "zero_point_energy_mev_per_atom": 50.9}, "run_times": ["r²SCAN ground state and Kubo–Greenwood sums in our DFT code, 6 runs (98 to 102 atoms): 141 to 168 s each on 16 vCPUs (AMD EPYC).", "r²SCAN relaxation, perturbation theory and Allen–Feldman sums in our DFT code, 2 runs (98 to 102 atoms): 483 to 552 s each on 16 vCPUs (AMD EPYC)."]}